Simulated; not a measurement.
{"formula": "InBr3", "space_group": "C2/m", "property": "relaxed structure and ground state", "method": {"name": "PBE0", "program": "dft", "in_general": "The crystal is relaxed with density functional theory in a plane-wave PAW code, using PBE0, a hybrid functional with a quarter of exact exchange, with spin. DFT starts from a learned potential's guess (PET-MAD or PET-OMat) where that lies near the starting structure, and from the starting structure too where the guess goes far. A few collinear magnetic orders are tried wherever a moment survives, and the relaxation keeps the starting symmetry unless such an order lowers it. All this is at 0 K, for perfectly ordered crystals, without zero-point energy, spin–orbit coupling, a Hubbard U or long-range dispersion forces. Here r²SCAN relaxes each crystal first and searches its magnetic orders. PBE0 then relaxes it again on a coarser k-mesh, and its energy is corrected to the usual mesh by the change that r²SCAN shows between the two. In HSE06, where we tested it, that leaves an error of about 2 meV per atom in an insulator, and up to 20 in a metal. Where both functionals give a crystal no moments and a gap of over 0.15 eV, and r²SCAN shows that the coarser mesh displaces its structure, that is corrected in the same way.", "caveats": ["Here k is in the reciprocal axes of the conventional cell. PBE0 is meant for wide gaps. In our tests, those that it put under 5 eV were 0.5 eV too wide on average, though ZnO's and AgCl's were a little too narrow."]}, "caution": "Some of these results are doubtful; see the notes after them.", "structure": {"cell": {"a": 6.849, "b": 11.86, "c": 7.494, "beta": 105.66}, "sites": [["In", "4g", 0, 0.1667, 0], ["Br", "4i", 0.2055, 0, 0.2147], ["Br", "8j", 0.2578, 0.1788, 0.7856]], "relaxed_in": "PBE0", "starting_structure": "a measured one from the Crystallography Open Database", "before_relaxation": {"space_group": "C2/m", "cell": {"a": 6.646, "b": 11.641, "c": 6.633, "beta": 108.99}, "sites": [["In", "4g", 0, 0.1666, 0], ["Br", "4i", 0.2309, 0, 0.2462], ["Br", "8j", 0.2466, 0.1746, 0.7579]]}}, "values": {"volume_Å3_per_atom": 36.63, "density_g_per_cm3": 4.02, "formation_energy_eV_per_atom": -0.982, "band_gap_eV": 4.67, "least_direct_gap_eV": 4.74, "magnetic_order": "none"}, "measured": ["Measured at an unlisted temperature: a = 6.646 Å, b = 11.641 Å, c = 6.633 Å and β = 108.99° (Staffel and Meyer, Zeitschrift für anorganische und allgemeine Chemie 563, 27, 1988; COD 1539511). The relaxed volume is 20.8% larger. In the measured cell, the relaxed fractional coordinates put every atom within 0.23 Å of its measured place."], "notes_on_the_results": {"notes": ["Relaxed InBr₃: space group C2/m, 8 atoms in the primitive cell, 36.63 Å³ per atom, 4.02 g/cm³", "Neighbours: In has 6 Br at 2.69 Å [InBr₆ octahedron, angles 86 to 94°]. Br1 has 2 In at 2.69 Å (94° apart). Br2 has 2 In at 2.69 Å (94° apart). The shortest In–In distance is 3.95 Å.", "The strongest bonds, judged by their lengths, form layers, and the shortest contact between those is Br–Br at 4.58 Å.", "Formation energy: −0.982 eV per atom, from tetragonal In (space group I4/mmm) and solid Br₂ (space group Cmce).", "Magnetism: no moments.", "r²SCAN had relaxed the crystal to 33.11 Å³ per atom.", "Band gap (PBE0): 4.67 eV, indirect, from a point near k = (0.19, 0, 0.31) to Γ. The least direct gap is 4.74 eV, at Γ. On this structure r²SCAN's gap is 3.36 eV, from the zone-boundary point k = (0, 1, 0) to Γ, and its least direct gap is 3.43 eV. Here k is in the reciprocal axes of the conventional cell. PBE0 is meant for wide gaps. In our tests, those that it put under 5 eV were 0.5 eV too wide on average, though ZnO's and AgCl's were a little too narrow."], "on_the_method": {"caveats": ["Its layers, chains or molecules are all but unbound in this functional, so its volume probably depends on where the relaxation stopped."]}}, "run_times": {"this_calculation": ["r²SCAN single point, 3 runs (8 atoms): from 12 s (18 k-points) to 30 s (160 k-points) on 4 vCPUs (AMD EPYC), summing to 57 s.", "r²SCAN relaxation (8 atoms, 32 k-points, 6 steps): 19 s on 4 vCPUs (AMD EPYC).", "r²SCAN relaxation (8 atoms, 160 k-points, 2 steps): 6 s on 16 vCPUs (Intel Xeon).", "PBE0 relaxation, 2 runs (8 atoms, 18 k-points): 14 s (2 steps) and 45 s (8 steps) on 16 vCPUs (Intel Xeon).", "r²SCAN single point with band energies, 2 runs (8 atoms, 32 k-points): 10 s (bands at 51 k-points) and 19 s (bands at 83 k-points) on 4 vCPUs (AMD EPYC).", "PBE0 single point with band energies (8 atoms, 3×3×3 k-mesh, bands at 5 k-points): 18 s on 16 vCPUs (Intel Xeon).", "Together these used 29 vCPU-minutes."]}}